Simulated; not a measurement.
{"formula": "NaLaSiO4", "space_group": "Pnma", "property": "effective masses", "method": {"name": "r²SCAN without spin–orbit coupling or phonons, as the bare bands' conductivity masses, averaged over each edge's carriers at 300 K", "program": "The DFT code and BoltzTraP2 26.3.1", "known_error": "We have no test on bands as narrow as its holes', whose masses depend strongly on the functional, and whose real carriers often hop as small polarons, while in our tests the electrons' masses of 12 semiconductors were 8% off HSE06's."}, "notes": ["A carrier's mass is the harmonic mean over directions.", "The distance to the next band is the least at one k-point, among the states within 0.1 eV of the edge.", "The remaining notes are on the crystal's structure and ground state.", "The gap in r²SCAN is typically 20 to 30% too narrow, by our tests."], "values": {"electron_mass_mₑ": 0.8, "electron_masses_by_direction_mₑ": {"along b": 0.67, "along c": 0.86, "along a": 0.93}, "electron_density_of_states_mass_mₑ": 0.75, "effective_density_of_conduction_states_at_300_K_per_cm3": 1.6e+19, "conduction_bottom_at": "Γ", "distance_to_the_next_conduction_band_eV": 0.35, "hole_mass_mₑ": 3.3, "hole_masses_by_direction_mₑ": {"along c": 2.3, "along b": 3.0, "along a": 7.6}, "hole_density_of_states_mass_mₑ": 5.4, "effective_density_of_valence_states_at_300_K_per_cm3": 3.1e+20, "valence_top_at": "Γ", "distance_to_the_next_valence_band_eV": 0.0}, "structure": {"cell": {"a": 7.084, "b": 5.466, "c": 9.631}, "sites": [["Na", "4c", 0.1631, 0.25, 0.0559], ["La", "4c", 0.5015, 0.25, 0.8061], ["Si", "4c", 0.227, 0.25, 0.4161], ["O", "4c", -0.0029, 0.25, 0.4307], ["O", "4c", 0.3191, 0.25, 0.5723], ["O", "8d", 0.2081, 0.5043, 0.8347]], "relaxed_in": "r²SCAN", "starting_structure": "a calculated one from the Materials Project"}, "ground_state": {"method": "r²SCAN", "program": "dft", "energy_above_hull_meV_per_atom": 7, "magnetic_order": "none"}, "notes_on_the_results": {"notes": ["The remaining notes are on the crystal's structure and ground state.", "The crystal lies 7 meV per atom above another structure of this formula, one from the Materials Project in space group Pna2_1."]}, "run_times": {"this_property": ["r²SCAN single point with band energies, 5 runs (28 atoms, 36 k-points): from 15 s (bands at 36 k-points) to 73 s (bands at 204 k-points) on 16 vCPUs (Intel Xeon), summing to 3.5 min.", "r²SCAN single point with band energies (28 atoms, 36 k-points, bands at 1 k-point): 24 s on 4 vCPUs (Intel Xeon).", "BoltzTraP2, band interpolation and Boltzmann transport (28 atoms, 12 bands, 460 irreducible k-points): 6 s on 4 vCPUs (AMD EPYC).", "Together these used 59 vCPU-minutes."]}}